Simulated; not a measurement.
{"formula": "PbCeTeO6", "space_group": "P-31c", "property": "spin–orbit splittings at the band edges", "method": {"name": "r²SCAN with spin–orbit coupling", "program": "dft", "known_error": "In our tests on 11 semiconductors with no atom heavier than tellurium, r²SCAN's split-off energies were typically 5% under the measured ones (in Carrier and Wei, arXiv:cond-mat/0403409), while its gaps are usually too narrow, and its spin splittings have had only one test against measurement (Sakano et al., arXiv:1205.3005)."}, "notes": ["The bands, and so the gap, were made self-consistent with spin–orbit coupling, with no atom moved.", "The crystal has an inversion, which with time reversal keeps every level twofold, so no band's spins are split.", "The remaining notes are on the crystal's structure and ground state.", "The gap in r²SCAN is typically 20 to 30% too narrow, by our tests."], "values": {"r²SCAN_gap_without_the_coupling_eV": 1.5, "r²SCAN_gap_with_the_coupling_eV": 1.41, "valence_top_at": "Γ", "conduction_bottom_at": "Γ", "valence_spin_splitting_meV": 0, "valence_spin_splitting_coefficient_α_eV_Å": 0, "conduction_spin_splitting_meV": 0, "conduction_spin_splitting_coefficient_α_eV_Å": 0}, "structure": {"cell": {"a": 5.71, "c": 10.093}, "sites": [["Pb", "2b", 0, 0, 0], ["Ce", "2c", "1/3", "2/3", 0.25], ["Te", "2d", "2/3", "1/3", 0.25], ["O", "12i", 0.0432, 0.3941, 0.6434]], "relaxed_in": "r²SCAN", "starting_structure": "a calculated one from the Alexandria database"}, "ground_state": {"method": "r²SCAN", "program": "dft", "energy_above_hull_meV_per_atom": 100, "magnetic_order": "none"}, "notes_on_the_results": {"notes": ["Without the coupling, neither edge is a threefold level that lies clear of the other bands, so no split-off energy is given."]}, "run_times": {"this_property": ["r²SCAN+SOC single point with band energies (18 atoms, 48 k-points, with a search for the band edges over many further k-points): 14 s on 16 vCPUs (Intel Xeon)."]}}